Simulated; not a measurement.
{"formula": "Co2NbIn", "space_group": "P4/mmm", "property": "relaxed structure and formation energy", "method": {"name": "r²SCAN", "program": "dft", "known_error": "On magnetic metals in our tests, it missed measured formation enthalpies by 0.08 eV per atom and volumes by 2% on average. Its competing phases and elements may have used any of our builds. Put on one zero, their energies agreed within 0.13 meV per atom in nine of ten, but about one magnetic run in fifty ended in another state."}, "notes": ["A learned potential took the relaxation's first steps, and DFT finished it. No distortion of lower symmetry was looked for, except any that an order of spins or orbitals brings, so the crystal may be unstable against one.", "The hull is built from a list of measured and predicted phases of these elements, in the same method. Most of those were relaxed by a learned potential and then loosely by DFT, which in a few left the potential's cell as it was.", "In our tests the cohesive energies of 22 transition metals missed by 0.4 eV per atom on average, and a compound carries its elements' errors in proportion.", "The states at the Fermi level are averaged over about 0.1 eV.", "r²SCAN puts the magnetic metals Cr, Fe and Co too low in energy beside many of their compounds, so one that has been made can seem unstable, most of all where that element is among its competing phases. In our tests, the formation energies of CoSb, Co₂P, Zr₂Co, HfCo₂, FeGe, FeSi and Cr₃Si lay about 0.1 to 0.2 eV per atom above measured ones, but those of Pt's alloys with Cr or Fe (CrPt₃, FePt, FePt₃ and Fe₃Pt) lay about as far below.", "r²SCAN can give a metal moments that are too large, or that the real one lacks, and can choose the wrong order."], "structure": {"cell": {"a": 3.131, "c": 6.132}, "sites": [["Co", "2g", 0, 0, 0.2266], ["Nb", "1c", 0.5, 0.5, 0], ["In", "1d", 0.5, 0.5, 0.5]], "relaxed_in": "r²SCAN", "before_relaxation": {"source": "a calculated one from the Alexandria database", "space_group": "P4/mmm", "cell": {"a": 3.141, "c": 6.108}, "sites": [["Co", "2g", 0, 0, 0.2222], ["Nb", "1c", 0.5, 0.5, 0], ["In", "1d", 0.5, 0.5, 0.5]]}}, "values": {"formation_energy_eV_per_atom": -0.075, "energy_above_hull_meV_per_atom": 59, "cohesive_energy_eV_per_atom": 4.65, "band_gap_eV": 0.0, "states_at_fermi_level_per_eV_per_atom": 0.47, "unenhanced_sommerfeld_coefficient_mJ_per_K2_per_mol_of_atoms": 1.1, "density_g_per_cm3": 9.0, "volume_Å3_per_atom": 15.03, "magnetic_order": "antiferromagnetic", "kind_of_order_is_decided_in_this_method": true, "net_moment_μB_per_formula_unit": 0.0, "dimensions_of_bonding": 3, "is_polar": false, "nearest_neighbours_Å": {"Co–Nb": 2.61, "Co–In": 2.78}, "neighbours": {"Co": "4 Nb at 2.61 Å, 4 In at 2.78 Å and 5 Co (1 at 2.78 and 4 at 3.13 Å)", "Nb": "8 Co at 2.61 Å, 2 In at 3.07 Å and 4 Nb at 3.13 Å", "In": "8 Co at 2.78 Å, 2 Nb at 3.07 Å and 4 In at 3.13 Å"}, "lowest_mixture_of_other_formulas": [{"formula": "Nb2In5", "space_group": "P4/mbm", "share_of_atoms": 0.35, "formation_energy_eV_per_atom": -0.135, "structure_is_by_analogy": true}, {"formula": "Co", "share_of_atoms": 0.35}, {"formula": "NbCo", "space_group": "Pm-3m", "share_of_atoms": 0.3, "formation_energy_eV_per_atom": -0.127, "structure_is_from": "the Materials Project"}], "energy_above_that_mixture_meV_per_atom": 11}, "notes_on_the_results": {"notes": ["The formation energy is relative to ferromagnetic fcc Co (lower in r²SCAN than its usual form), bcc Nb and tetragonal In.", "The crystal lies 59 meV per atom above another structure of this formula, one built by analogy with a form of Co₂NbAl, in space group Fm-3m. That structure has a formation energy of −0.133 eV per atom and 14.5 Å³ per atom, and is listed with 4 atoms in its primitive cell. On its own mesh of k-points, that structure's gap is zero in r²SCAN."]}, "run_times": {"relaxation_and_ground_state": ["The learned potential PET-OMat, first guess at the structure, which DFT may not use (4 atoms): 14 s on 4 vCPUs (AMD EPYC).", "r²SCAN single point, 14 runs: from 6 s (4 atoms, 512 k-points, light settings) to 26 s (8 atoms, 256 k-points, spin-polarised, light settings) on 4 vCPUs (Intel Xeon), summing to 3.8 min.", "r²SCAN single point, 2 runs (8 atoms, 1,944 k-points, spin-polarised): 18 to 24 s each on 16 vCPUs (AMD EPYC).", "r²SCAN relaxation (4 atoms, 576 k-points, spin-polarised, 5 steps): 23 s on 4 vCPUs (Intel Xeon).", "r²SCAN relaxation, 5 runs (spin-polarised): from 7 s (8 atoms, 288 k-points, 6 steps) to 18 s (4 atoms, 3,888 k-points, 5 steps) on 16 vCPUs, summing to 74 s.", "r²SCAN single point with band energies (8 atoms, 1,944 k-points, bands at 198 k-points, spin-polarised): 41 s on 16 vCPUs (Intel Xeon).", "Together these used 59 vCPU-minutes."]}}